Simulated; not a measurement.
{"formula": "InGeTe3", "space_group": "P-31m", "property": "effective masses", "method": {"name": "r²SCAN+rVV10 without spin–orbit coupling or phonons, as the bare bands' conductivity masses, averaged over each edge's carriers at 300 K", "program": "The DFT code and BoltzTraP2 26.3.1", "known_error": "In our tests against HSE06 with spin–orbit coupling, r²SCAN's mean masses were 8% off for the electrons of 12 semiconductors and 13% off for the holes of nine, which were mostly too light."}, "notes": ["A carrier's mass is the harmonic mean over directions.", "The distance to the next band is the least at one k-point, among the states within 0.1 eV of the edge.", "Spin–orbit coupling on its heavy atoms can change the masses markedly.", "Spin–orbit coupling splits a degenerate valence top, and can make the holes' density-of-states mass lighter.", "The remaining notes are on the crystal's structure and ground state.", "Without spin–orbit coupling, a narrow gap in r²SCAN+rVV10 of a compound of Sb, Te, Hg or Tl can be too wide as well as too narrow.", "With spin–orbit coupling a gap in r²SCAN+rVV10 is usually too narrow, so it needn't be nearer the real one than the gap without."], "structure": {"cell": {"a": 7.145, "c": 7.215}, "sites": [["In", "2c", "1/3", "2/3", 0], ["Ge", "2e", 0, 0, 0.1667], ["Te", "6k", 0.3468, 0, 0.2639]], "relaxed_in": "r²SCAN+rVV10", "starting_structure": "a calculated one, made by putting other elements into a structure from the Materials Project or the Crystallography Open Database and relaxing it with the learned potential PET-OMat"}, "values": {"electron_mass_mₑ": 0.39, "electron_masses_by_direction_mₑ": {"in the ab plane": 0.43, "along c": 0.33}, "electron_density_of_states_mass_mₑ": 0.49, "effective_density_of_conduction_states_at_300_K_per_cm3": 8.5e+18, "conduction_bottom_at": "Γ", "distance_to_the_next_conduction_band_eV": 0.06, "hole_mass_mₑ": 0.5, "hole_masses_by_direction_mₑ": {"in the ab plane": 0.43, "along c": 0.79}, "hole_density_of_states_mass_mₑ": 2.2, "effective_density_of_valence_states_at_300_K_per_cm3": 8.1e+19, "valence_top_at": "A", "distance_to_the_next_valence_band_eV": 0.0}, "ground_state": {"method": "r²SCAN+rVV10", "program": "dft", "energy_above_hull_meV_per_atom": 0, "magnetic_order": "none"}, "notes_on_the_results": {"notes": ["Two bands meet at the valence top."]}, "run_times": {"this_property": ["r²SCAN+rVV10 single point with band energies, 2 runs (10 atoms, 81 k-points): 12 s (bands at 1 k-point) and 19 s (bands at 33 k-points) on 4 vCPUs (AMD EPYC).", "r²SCAN+rVV10 single point with band energies, 5 runs (10 atoms, 81 k-points): from 18 s (bands at 192 k-points) to 34 s (bands at 320 k-points) on 16 vCPUs, summing to 2.3 min.", "BoltzTraP2, band interpolation and Boltzmann transport (10 atoms, 6 bands, 692 irreducible k-points): 21 s on 4 vCPUs (Intel Xeon).", "Together these used 40 vCPU-minutes."]}}